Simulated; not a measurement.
{"formula": "La2MgCu4Al3", "space_group": "P-4m2", "property": "electric field gradients and quadrupole couplings", "method": {"name": "r²SCAN", "program": "dft", "known_error": "In our tests on 74 crystals, 83 quadrupole couplings of various elements lay typically 10% from the measured ones, and within 25% four times in five, though small ones can be far off."}, "caution": "Some of these results are doubtful; see the notes after them.", "structure": {"cell": {"a": 4.414, "c": 9.887}, "sites": [["La", "2g", 0, 0.5, 0.2655], ["Mg", "1a", 0, 0, 0], ["Cu", "1c", 0.5, 0.5, 0.5], ["Cu", "1d", 0, 0, 0.5], ["Cu", "2g", 0, 0.5, 0.8678], ["Al", "1b", 0.5, 0.5, 0], ["Al", "2g", 0, 0.5, 0.6218]], "relaxed_in": "r²SCAN", "starting_structure": "a calculated one from the Alexandria database"}, "values": {"sites": null}, "ground_state": {"method": "r²SCAN", "program": "dft", "energy_above_hull_meV_per_atom": 49, "magnetic_order": "none"}, "notes_on_the_results": {"notes": ["The gradients are for atoms at rest. Vzz is the tensor's principal value of largest size, in 10²¹ V/m², and η its asymmetry. C_Q is the size of eQVzz/h, for ⁶³Cu, which has spin 3/2 and Q = −220 mb (Stone, IAEA, INDC(NDS)-0833, 2021). A site's number counts its element's sites in the structure's order. None is given as a value, since a gradient at Cu didn't settle.", "At Cu1, Vzz = +0.27 along c and η = 0, so ⁶³Cu has C_Q = 1.45 MHz and its NQR line at 0.724 MHz. A coarser mesh of k-points changes it by 7%.", "The gradient at Cu2 didn't settle, since its Vzz of about +0.02 changes by 0.09 on a coarser mesh of k-points.", "At Cu3, Vzz = +3.06 at right angles to c and η = 0.96, so ⁶³Cu has C_Q = 16.3 MHz and its NQR line at 9.31 MHz.", "By Löwdin's projections, Cu1's d orbitals hold 9.70 electrons, and dxy + dx²−y² − (dxz + dyz)/2 − dz² is +0.01, with z along the axis of Vzz; Cu3's d orbitals hold 9.74 electrons, and dxy + dx²−y² − (dxz + dyz)/2 − dz² is −0.04, with z along the axis of Vzz. These counts move charge from anions to cations, so they compare only between sites with like neighbours, and to about 0.03 electron. A positive imbalance makes Vzz more positive, but uneven p orbitals, which aren't counted, often outweigh it.", "Vzz at other sites: La +7.37, Mg +1.77, Al1 +0.48, Al2 −0.17 (with η = 0.99, so of unsure sign).", "At another element's site that isn't called unsure, a coarser mesh of k-points may change the gradient by up to a quarter, or by 0.04 × 10²¹ V/m² where it is small."]}, "run_times": {"this_property": ["r²SCAN single point with electric field gradients (10 atoms, 2,028 k-points): 28 s on 16 vCPUs (AMD EPYC).", "r²SCAN single point with electric field gradients (10 atoms, 968 k-points): 47 s on 4 vCPUs (AMD EPYC).", "r²SCAN single point (10 atoms, 486 k-points): 58 s on 4 vCPUs (AMD EPYC).", "Together these used 14 vCPU-minutes."]}}